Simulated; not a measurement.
{"formula": "Rb2RhF6", "space_group": "P-3m1", "property": "refractive index and optical absorption", "method": {"name": "r²SCAN by independent particles, moved to HSE06's gap, without excitons, local fields, phonons or spin–orbit coupling", "program": "dft", "known_error": "We have no test on magnets, and in our tests on 54 other crystals with direct gaps over 1.2 eV, it missed the refractive index measured below the gap by 3% on average."}, "notes": ["The onsets share the error of HSE06's gap. In our one test on a magnet of a 4d or 5d metal HSE06's gap was about 2 eV wider than the measured one, and in 44 magnetic insulators of 3d metals it missed by 0.7 eV on average.", "The remaining notes are on the crystal's structure and ground state.", "r²SCAN can choose the wrong magnetic order, or give one to a crystal that really has none."], "caution": "Some of these results are doubtful; see the notes after them.", "values": {"refractive_index_at_long_wavelengths": 1.62, "electronic_permittivity": 2.62, "refractive_index_at_589_nm": 1.67, "refractive_index_at_589_nm_by_polarisation": {"across c": 1.69, "along c": 1.62}, "birefringence_at_long_wavelengths": 0.034, "birefringence_at_589_nm": 0.065, "abbe_number": null, "onset_of_direct_absorption_at_1_per_μm_eV": 2.39, "onset_above_band_gap_eV": 0.07, "onset_of_direct_absorption_at_10_per_μm_eV": 3.48, "direct_absorption_at_589_nm_per_μm": 0, "efficiency_of_an_ideal_solar_cell_0.5_μm_thick_by_direct_absorption_percent": 4.6}, "structure": {"cell": {"a": 5.913, "c": 4.778}, "sites": [["Rb", "2d", "1/3", "2/3", 0.2899], ["Rh", "1a", 0, 0, 0], ["F", "6i", 0.1562, 0.8438, 0.7771]], "relaxed_in": "r²SCAN", "starting_structure": "a calculated one from the Materials Project"}, "ground_state": {"method": "r²SCAN", "program": "dft", "energy_above_hull_meV_per_atom": 0, "magnetic_order": "antiferromagnetic"}, "notes_on_the_results": {"notes": ["Every transition is moved up by 1.84 eV, which makes the least direct gap 2.39 eV, as in HSE06. The band gap in HSE06 is 2.32 eV, and without phonons nothing is absorbed between the two.", "The transition across r²SCAN's least direct gap is forbidden or nearly so: its Kane energy 2|p|²/m is under 0.01 eV. No transition at that point up to 3.0 eV higher has a mean Kane energy of 1 eV.", "Some polarisation reaches 1 per μm at 2.39 eV, and each has done so by 3.43 eV. But they don't all reach it at once until 4.75 eV. By axis, it is first reached at 2.39 eV across c and 3.43 eV along c.", "Up to 9 eV, the mean ε₂, smoothed, has 5 peaks, of which the lowest in energy and the most prominent are 0.24 at 3.5 eV, 2.4 at 5.2 eV, 4.1 at 7.9 eV and 7.9 at 8.8 eV.", "The mean index doesn't rise from 656 nm to 486, where it is 1.65 and 1.47, so it has no Abbe number.", "Sunlight (AM1.5G) offers 8.6 mA/cm² above the band gap of 2.32 eV, of which a film 500 nm thick on a mirror, with no reflection at its front, absorbs 2.5 by direct transitions. With only the radiative loss of a perfect absorber with that gap, a film's efficiency would be 4.6%. That is as uncertain as the absorption near the edge.", "The shift exceeds the gap that it corrects, so the strength of the absorption near the edge is uncertain. Where that absorption is strong, the index is uncertain too, even at long wavelengths. In a magnet one shift for all transitions is crude, and those within an ion's own shell, which colour many such crystals, are missing.", "The remaining notes are on the crystal's structure and ground state.", "Learned potentials relaxed some other structures of this formula and put them higher, and DFT didn't calculate them, so one may still be lower.", "Without a U, the gap in r²SCAN of a compound with moments on an open d shell can be several times too narrow.", "The ground state leaves out spin–orbit coupling, which is strong on Rh, and can change or remove the moments, and with them the order and any gap."]}, "run_times": {"this_property": ["HSE06 single point with band energies (18 atoms, 36 k-points, bands at 3 k-points, spin-polarised): 45 s on 16 vCPUs (AMD EPYC).", "r²SCAN single point with independent-particle optics, 2 runs (18 atoms, 192 k-points, spin-polarised): 16 s (1 k-point for the optics, 35 empty bands) and 8.4 min (70 empty bands) on 16 vCPUs.", "Together these used 2.5 vCPU-hours."]}}